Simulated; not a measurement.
{"formula": "Sc5SbTe4", "space_group": "Immm", "property": "band gap", "method": {"name": "HSE06, without phonons or spin–orbit coupling", "program": "dft", "known_error": "In our tests HSE06 closed several narrow gaps, of up to 0.3 eV, and an optical one of 0.75 eV. A zero can also be false where the real crystal has a lower symmetry."}, "notes": ["The calculation keeps the crystal's symmetry, so it could miss a gap that needs orbitals or charges to order, or atoms to pair."], "values": {"band_gap_eV": 0.0, "band_gap_with_spin_orbit_eV": null}, "structure": {"cell": {"a": 4.138, "b": 5.853, "c": 20.777}, "sites": [["Sc", "2a", 0, 0, 0], ["Sc", "4i", 0, 0, 0.2014], ["Sc", "4i", 0, 0, 0.4038], ["Sb", "2d", 0.5, 0, 0.5], ["Te", "4j", 0.5, 0, 0.1009], ["Te", "4j", 0.5, 0, 0.3013]], "relaxed_in": "r²SCAN+rVV10", "starting_structure": "a calculated one from the Alexandria database"}, "ground_state": {"method": "r²SCAN+rVV10", "program": "dft", "energy_above_hull_meV_per_atom": 57, "band_gap_eV": 0.0, "band_gap_with_spin_orbit_eV": 0.0, "magnetic_order": "none"}, "notes_on_the_results": {"notes": ["HSE06 with spin–orbit coupling wasn't run, since so plain a metal would have no gap with it either."]}, "run_times": {"this_property": ["HSE06 single point with band energies (10 atoms, 64 k-points, bands at 10 k-points): 4.2 min on 16 vCPUs (AMD EPYC)."]}}